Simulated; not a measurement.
{"formula": "AgWO4", "space_group": "P2/c", "property": "lattice thermal conductivity", "of": {"temperature_K": 300}, "method": {"name": "harmonic phonons by finite displacements in r²SCAN", "program": "Our DFT code for the forces and phonopy 4.13 for the interpolation, with our own scripts for the force constants and sums", "known_error": "In our tests of r²SCAN, 11 of 136 crystals with a measured structure had an imaginary mode, and in 7 crystals whose lowest mode was at 20i to 73i cm⁻¹, VASP's lay within 9 cm⁻¹ of it."}, "notes": ["Wavevectors q are in the reciprocal axes of the conventional cell.", "The values leave out spin–orbit coupling.", "The remaining notes are on the crystal's structure and ground state.", "r²SCAN can choose the wrong magnetic order, or give one to a crystal that really has none."], "caution": "Some of these results are doubtful; see the notes after them.", "structure": {"cell": {"a": 4.969, "b": 6.103, "c": 4.991, "beta": 93.4}, "sites": [["Ag", "2e", 0, 0.1812, 0.25], ["W", "2f", 0.5, 0.6685, 0.25], ["O", "4g", 0.2573, 0.1446, 0.5952], ["O", "4g", 0.2978, 0.4045, 0.0483]], "relaxed_in": "r²SCAN", "starting_structure": "a calculated one from the Open Quantum Materials Database"}, "values": {"conductivity_W_per_m_K": null}, "ground_state": {"method": "r²SCAN", "program": "our DFT code", "energy_above_hull_meV_per_atom": 44, "magnetic_order": "antiferromagnetic"}, "notes_on_the_results": {"notes": ["No conductivity was calculated, since the Boltzmann equation needs every phonon to be real.", "With so small a gap the electrons are smeared by 0.15 eV, as a metal's are, which can put some of them across it.", "There are imaginary modes at 2 of the 8 wavevectors that were calculated. The lowest calculated mode is 77i cm⁻¹ at q = (0, 1/2, 0). It has 56% of its kinetic energy on W and 43% on O, and moves the atoms mostly along a. O moves furthest. So the crystal would distort at 0 K, unless zero-point motion prevents it. Heat can make such a structure stable, which harmonic phonons can't show.", "The remaining notes are on the crystal's structure and ground state.", "Without a U, the gap in r²SCAN of a compound with moments on an open d shell can be several times too narrow."]}, "run_times": {"this_property": ["Our DFT code, r²SCAN single point, 85 runs (spin-polarised): from 44 s (24 atoms, 240 k-points) to 8.8 min (48 atoms, 120 k-points) on 16 vCPUs, summing to 3.7 h.", "phonopy, phonon spectrum and thermal properties from given force constants (12 atoms): 3 s on 4 vCPUs (AMD EPYC).", "phonopy, phonon density of states from given force constants (12 atoms): 2 s on 4 vCPUs (AMD EPYC).", "Together these used 60 vCPU-hours."]}}